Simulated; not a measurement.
{"formula": "NbS2", "space_group": "R-3m", "property": "Bader charges", "method": {"name": "r²SCAN+rVV10, with Bader's analysis of the density", "program": "our DFT code", "known_error": "In our tests on over 100 crystals, our DFT code's and VASP's mean charges of an element differed by 0.01 e in the median, and by about 0.3 e at most, in perchlorates, where our DFT code's match a calculation with all the electrons."}, "notes": ["A Bader charge is not an oxidation state: in a salt it's usually smaller, and in an alloy it also counts how the atoms share the space.", "Our own script averages the atoms' charges, and gives any maximum of the density on a bond between two like atoms of a non-metal or metalloid to those atoms.", "Electrons between the atoms, as in an electride, count as an atom's unless the density has a maximum there.", "The remaining notes are on the crystal's structure and ground state.", "A crystal with this formula and space group has been made, but this one began from another, predicted structure, and needn't have the same arrangement of atoms."], "caution": "The crystal's structure or ground state is in some doubt; see the notes after the results.", "values": {"mean_charges_e": {"Nb": 1.83, "S": -0.91}, "mean_basin_volumes_Å3": {"Nb": 12.1, "S": 23.5}}, "structure": {"cell": {"a": 3.374, "c": 36.021}, "sites": [["Nb", "6c", 0, 0, 0.0822], ["S", "6c", 0, 0, 0.2087], ["S", "6c", 0, 0, 0.3731]], "relaxed_in": "r²SCAN+rVV10", "starting_structure": "a calculated one from the Alexandria database"}, "ground_state": {"method": "r²SCAN+rVV10", "program": "our DFT code", "energy_above_hull_meV_per_atom": 46, "magnetic_order": "none"}, "notes_on_the_results": {"notes": ["The remaining notes are on the crystal's structure and ground state.", "The crystal lies 46 meV per atom above another structure of this formula, one from the Materials Project in space group P6_3/mmc."]}, "run_times": {"this_property": ["Our DFT code, r²SCAN+rVV10 single point with Bader charges (6 atoms, 1,024 k-points): 23 s on 4 vCPUs (Intel Xeon)."]}}